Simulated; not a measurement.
{"formula": "TaV3C2As2", "space_group": "P3m1", "property": "orbital make-up of the electronic states", "method": {"name": "r²SCAN, with Löwdin's projections of the states", "program": "our DFT code", "known_error": "In our tests on 61 crystals, our DFT code and VASP agreed within 0.05 eV on a centre and 1 point on a share nine times in ten, but another choice of orbitals often changes a share by 10 to 60% of itself, and typically moves a centre by 0.1 eV, or by 0.3 for an early metal's d and 0.7 for a metal's p."}, "notes": ["Our DFT code projects the states on free atoms' orbitals, made orthogonal by Löwdin's method, and our own script averages over energy, so counts and shares are approximate.", "A shell's centre is the mean energy of the middle 80% of its filled states, over all its element's atoms, and its marks are the means around their 10% and 90% points. Its count includes its share of the bonds, so a formally empty shell has one too.", "Energies are from the Fermi level, and states are counted down to −17 eV. A shell may have gaps between its marks, so its centre is a mean and needn't be a level. Weight in a distant band can pull a mark far out, and the centre too.", "Densities of states are of both spins, and are converged to about 5%, except beside narrow peaks and in dips. Those at the Fermi level are averaged over about 0.1 eV, so beside a steep edge they take in its tail.", "The rest of the states lies in shells that aren't named, such as most elements' outer s, or in no orbital, as between the atoms. Most metals' empty p shells aren't projected on, so their neighbours' counts and shares take in part of that weight.", "These states are calculated without spin–orbit coupling, which would split Ta 5d."], "structure": {"cell": {"a": 3.177, "c": 11.356}, "sites": [["Ta", "1a", 0, 0, 0], ["V", "1a", 0, 0, 0.3216], ["V", "1b", "1/3", "2/3", 0.4982], ["V", "1b", "1/3", "2/3", 0.808], ["C", "1c", "2/3", "1/3", 0.41], ["C", "1c", "2/3", "1/3", 0.8959], ["As", "1a", 0, 0, 0.6532], ["As", "1b", "1/3", "2/3", 0.1683]], "relaxed_in": "r²SCAN", "starting_structure": "a calculated one from the Open Quantum Materials Database"}, "values": {"filled_shells": {"Ta 5d": {"electrons_per_atom": 4.0, "centre_eV": null, "lower_mark_eV": null, "upper_mark_eV": -1.0}, "V 3d": {"electrons_per_atom": 3.9, "centre_eV": -2.95, "lower_mark_eV": -7.0, "upper_mark_eV": -0.6}, "C 2p": {"electrons_per_atom": 3.3, "centre_eV": -4.75, "lower_mark_eV": -6.6, "upper_mark_eV": -3.0}, "As 4s": {"electrons_per_atom": 1.6, "centre_eV": -12.07, "lower_mark_eV": -13.8, "upper_mark_eV": -8.3}, "As 4p": {"electrons_per_atom": 3.6, "centre_eV": -4.27, "lower_mark_eV": -7.2, "upper_mark_eV": -1.5}}, "states_at_the_fermi_level_per_eV_per_atom": 0.49, "mean_states_per_eV_per_atom_in_ranges_from_the_fermi_level": {"−1.5 to 0 eV": 0.41, "−0.3 to 0 eV": 0.41, "0 to 0.3 eV": 0.57, "0 to 1.5 eV": 0.94}, "shares_at_the_fermi_level_percent": {"V 3d": 73, "Ta 5d": 13, "As 4p": 7, "C 2p": 4, "As 4s": 1, "the rest": 2}, "states_at_the_fermi_level_per_eV_per_atom_of_its_element": {"Ta 5d": 0.49, "V 3d": 0.96, "C 2p": 0.07, "As 4s": 0.016, "As 4p": 0.15}}, "ground_state": {"method": "r²SCAN", "program": "our DFT code", "energy_above_hull_meV_per_atom": 35, "magnetic_order": "none"}, "notes_on_the_results": {"notes": ["Part of Ta 5d lies far down, among the s bands, which pull its lower mark down to −10.1 eV, and can pull its centre too, which comes out at −4.24 eV, so neither is given as a value.", "Within 1.5 eV of the Fermi level the density of states, per eV and atom and averaged over about 0.1 eV, is highest (1.52) at +0.90 eV. Within 1.5 eV of the Fermi level it is lowest (0.22) at −0.75 eV."]}, "run_times": {"this_property": ["Our DFT code, r²SCAN single point with density of states (8 atoms, 507 k-points, 3,456-point k-mesh for the density of states): 29 s on 16 vCPUs (AMD EPYC)."]}}